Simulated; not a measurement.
{"formula": "VCrRh2", "space_group": "P4/mmm", "property": "altermagnetism and spin splitting", "method": {"name": "r²SCAN", "program": "dft", "known_error": "Its classing of a given order agreed with a second analysis for all 137 antiferromagnets in our tests, so it is as sure as the calculated order and structure."}, "notes": ["The remaining notes are on the crystal's structure and ground state.", "r²SCAN puts the magnetic metals Cr, Fe and Co too low in energy beside many of their compounds, so one that has been made can seem unstable, most of all where that element is among its competing phases.", "r²SCAN can give a metal moments that are too large, or that the real one lacks, and can choose the wrong order."], "values": {"is_altermagnet": false, "largest_spin_moment_within_a_sphere_μB": 2.76}, "structure": {"cell": {"a": 3.875, "c": 3.584}, "sites": [["V", "1a", 0, 0, 0], ["Cr", "1c", 0.5, 0.5, 0], ["Rh", "2e", 0, 0.5, 0.5]], "relaxed_in": "r²SCAN", "starting_structure": "a calculated one from the Alexandria database"}, "ground_state": {"method": "r²SCAN", "program": "dft", "energy_above_hull_meV_per_atom": 47, "magnetic_order": "antiferromagnetic"}, "notes_on_the_results": {"notes": ["In the calculated order, spins are opposed in all of the Cr–Cr pairs at 3.58 Å and in all at 3.88 Å. The real crystal's pattern can be another.", "It isn't an altermagnet, since a translation takes one spin's atoms to the other's, which makes the two spins' bands the same at every k-point. None of the orders that were searched is one."]}}